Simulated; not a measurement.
{"formula": "Eu2Sc2Ge2O", "space_group": "I4/mmm", "property": "relaxed structure and formation energy", "method": {"name": "r²SCAN", "program": "dft", "known_error": "On alloys and other crystals with few anions or none in our tests, it missed measured formation enthalpies by 0.05 eV per atom and volumes by 1.5% on average. Its competing phases and elements may have used any of our builds. Put on one zero, their energies agreed within 0.13 meV per atom in nine of ten, but about one magnetic run in fifty ended in another state."}, "notes": ["A learned potential took the relaxation's first steps, and DFT finished it. No distortion of lower symmetry was looked for, except any that an order of spins or orbitals brings, so the crystal may be unstable against one.", "The hull is built from a list of measured and predicted phases of these elements, in the same method. Most of those were relaxed by a learned potential and then loosely by DFT, which in a few left the potential's cell as it was.", "In our tests the cohesive energies of 22 transition metals missed by 0.4 eV per atom on average, and a compound carries its elements' errors in proportion.", "The states at the Fermi level are averaged over about 0.1 eV.", "Our list of phases has no other structure of this formula, so none was compared.", "r²SCAN can make the volume of a compound of divalent Eu 5% too small. It also binds trivalent Eu too weakly, by about 0.6 eV for each Eu atom beyond its usual error, in our test against measurement.", "r²SCAN can choose the wrong magnetic order in a metal."], "caution": "Some of these results are doubtful; see the notes after them.", "structure": {"cell": {"a": 4.351, "c": 15.887}, "sites": [["Eu", "4e", 0, 0, 0.1712], ["Sc", "4c", 0, 0.5, 0], ["Ge", "4e", 0, 0, 0.3777], ["O", "2a", 0, 0, 0]], "relaxed_in": "r²SCAN", "before_relaxation": {"source": "a guess, made by putting other elements into another crystal's structure, and relaxing or resizing it with learned potentials", "space_group": "I4/mmm", "cell": {"a": 4.343, "c": 15.849}, "sites": [["Eu", "4e", 0, 0, 0.1727], ["Sc", "4c", 0, 0.5, 0], ["Ge", "4e", 0, 0, 0.3766], ["O", "2a", 0, 0, 0]]}}, "values": {"formation_energy_eV_per_atom": -1.627, "energy_above_hull_meV_per_atom": 0, "cohesive_energy_eV_per_atom": 4.92, "band_gap_eV": 0.0, "states_at_fermi_level_per_eV_per_atom": 0.17, "unenhanced_sommerfeld_coefficient_mJ_per_K2_per_mol_of_atoms": 0.41, "density_g_per_cm3": 6.13, "volume_Å3_per_atom": 21.48, "magnetic_order": "ferromagnetic", "kind_of_order_is_decided_in_this_method": false, "net_moment_μB_per_formula_unit": 13.94, "dimensions_of_bonding": 3, "is_polar": false, "nearest_neighbours_Å": {"Sc–O": 2.18, "Eu–O": 2.72, "Sc–Ge": 2.92}, "neighbours": {"Eu": "1 O at 2.72 Å, 5 Ge (4 at 3.17 and 1 at 3.28 Å) and 4 Sc at 3.48 Å", "Sc": "2 O at 2.18 Å (180° apart), 4 Ge at 2.92 Å, 4 Sc at 3.08 Å and 4 Eu at 3.48 Å", "Ge": "4 Sc at 2.92 Å and 5 Eu (4 at 3.17 and 1 at 3.28 Å)", "O": "4 Sc at 2.18 Å and 2 Eu at 2.72 Å [OSc₄Eu₂ octahedron]"}, "shortest_distances_of_other_pairs_Å": {"Ge–Ge": 3.88, "Eu–Eu": 3.97}, "lowest_mixture_of_other_formulas": [{"formula": "Sc5Ge3O", "space_group": "P6_3/mcm", "share_of_atoms": 0.396, "formation_energy_eV_per_atom": -1.495, "structure_is_by_analogy": true}, {"formula": "Eu2Ge", "space_group": "Pnma", "share_of_atoms": 0.264, "formation_energy_eV_per_atom": -0.693, "structure_is_from": "the Materials Project"}, {"formula": "Eu5Ge3", "space_group": "I4/mcm", "share_of_atoms": 0.176, "formation_energy_eV_per_atom": -0.739, "structure_is_from": "the Materials Project"}, {"formula": "Sc2O3", "space_group": "Ia-3", "share_of_atoms": 0.165, "formation_energy_eV_per_atom": -3.857, "structure_is_from": "the Materials Project"}], "energy_above_that_mixture_meV_per_atom": -87}, "notes_on_the_results": {"notes": ["The formation energy is relative to distorted bcc Eu (antiferromagnetic in r²SCAN), hcp Sc (ferromagnetic in r²SCAN, unlike the real metal; the moments lower that metal by about 40 meV per Sc atom), diamond Ge and O₂ molecules.", "The relaxed crystal is itself among the listed phases, one built by analogy with a form of La₂Sc₂Ge₂O.", "The magnetic order is undecided, since the lowest states are too close to rank with confidence.", "It has no gap, as the valence and conduction bands overlap, by at least 0.26 eV. r²SCAN puts europium's filled 4f states too high, which often closes a gap, and then makes its magnetic order unreliable. In that functional the crystal's electrons nearly fill whole bands, so the real one may well be a semiconductor."]}, "run_times": {"relaxation_and_ground_state": ["The learned potential PET-OMat, first guess at the structure, which DFT may not use (7 atoms): 12 s on 4 vCPUs (AMD EPYC).", "r²SCAN single point, 9 runs (spin-polarised): from 7 s (7 atoms, 256 k-points, light settings) to 39 s (7 atoms, 576 k-points) on 4 vCPUs, summing to 3.4 min.", "r²SCAN single point, 6 runs (spin-polarised): from 15 s (14 atoms, 144 k-points, light settings) to 64 s (28 atoms, 108 k-points, light settings) on 16 vCPUs, summing to 3.0 min.", "r²SCAN relaxation (7 atoms, 243 k-points, spin-polarised, 6 steps): 15 s on 16 vCPUs (Intel Xeon).", "r²SCAN single point with band energies, 2 runs (7 atoms, 576 k-points, spin-polarised): 23 s (bands at 172 k-points) and 48 s (bands at 545 k-points) on 16 vCPUs (Intel Xeon).", "r²SCAN single point with band energies, 2 runs (7 atoms, 576 k-points, spin-polarised): 41 s (bands at 10 k-points) and 44 s (bands at 30 k-points) on 4 vCPUs (Intel Xeon).", "Together these used 90 vCPU-minutes."]}}